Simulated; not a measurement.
{"series": "Loss of Et from ZrEtₙCp₄₋ₙ as a radical, in the gas", "what_changes": "the number of Et ligands, n", "about": "These values are gathered from the members' own records, and the series may have further members that aren't given here. A pair of members is compared in the methods that have both. The methods disagree on it if two put it in opposite orders, each by more than any stated margin, and it's otherwise too close to tell if one is within that margin. Signs are counted likewise. A percentage is null where the mean size is within the margin. Agreement between methods doesn't show that they're right.", "quantities": [{"quantity": "the reaction's enthalpy at 298 K, in kJ/mol", "methods_and_checks": ["Single points, in Gaussian bases, on PBE0-D3(BJ) structures, with shared vibrational and spin–orbit terms. CCSD(T) is in a triple-zeta basis, with MP2's correction to quadruple zeta. A member may never have been made. The check that follows covers only the members that are marked as within it. On 30 measured transition metals' bond enthalpies (nearly all to F, Cl or methyl, and none of them to Zr or Hf), ωB97M-V is off by a mean of 18 kJ/mol (4.8%), and passes the marks that were set beforehand."], "members": [{"member": "ZrCp2Et2", "ωB97M-V": 224.0, "PBE0-D3(BJ)": 208.1, "r²SCAN-D4": 197.7, "ωB97M(2)": 227.7, "CCSD(T)": 226.4}, {"member": "ZrEt4", "ωB97M-V": 292.4, "PBE0-D3(BJ)": 277.3, "r²SCAN-D4": 263.4, "ωB97M(2)": 290.7, "CCSD(T)": 292.8}], "agreement": {"margin": 4.0, "all methods": {"on_each_member's_sign": {"agree": 2, "disagree": 0}, "on_each_pair's_order": {"agree": 1, "disagree": 0}}, "PBE0-D3(BJ) against ωB97M-V": {"on_each_member's_sign": {"agree": 2, "disagree": 0}, "on_each_pair's_order": {"agree": 1, "disagree": 0}, "mean_difference": -15.5, "mean_absolute_difference_as_percent_of_the_mean_size": 6.0, "mean_absolute_difference_in_changes_between_members_as_percent_of_their_mean_size": 1.2}, "r²SCAN-D4 against ωB97M-V": {"on_each_member's_sign": {"agree": 2, "disagree": 0}, "on_each_pair's_order": {"agree": 1, "disagree": 0}, "mean_difference": -27.7, "mean_absolute_difference_as_percent_of_the_mean_size": 10.7, "mean_absolute_difference_in_changes_between_members_as_percent_of_their_mean_size": 3.9}, "ωB97M(2) against ωB97M-V": {"on_each_member's_sign": {"agree": 2, "disagree": 0}, "on_each_pair's_order": {"agree": 1, "disagree": 0}, "mean_difference": 1.0, "mean_absolute_difference_as_percent_of_the_mean_size": 1.0, "mean_absolute_difference_in_changes_between_members_as_percent_of_their_mean_size": 7.9}, "CCSD(T) against ωB97M-V": {"on_each_member's_sign": {"agree": 2, "disagree": 0}, "on_each_pair's_order": {"agree": 1, "disagree": 0}, "mean_difference": 1.4, "mean_absolute_difference_as_percent_of_the_mean_size": 0.5, "mean_absolute_difference_in_changes_between_members_as_percent_of_their_mean_size": 2.9}}}, {"quantity": "the length of the bond that breaks, in Å", "methods_and_checks": ["Relaxed in PBE0-D3(BJ), in the DFT code. On 33 measured gas-phase bond lengths, PBE0-D3(BJ) is off by a mean of 0.009 Å (0.5%), and passes the marks that were set beforehand."], "members": [{"member": "ZrCp2Et2", "PBE0-D3(BJ)": 2.277}, {"member": "ZrEt4", "PBE0-D3(BJ)": 2.226}]}]}